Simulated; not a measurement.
{"formula": "SnS", "space_group": "Pnma", "property": "point defect", "of": {"defect": "S on Sn's site"}, "method": {"name": "DD-RSH-CAM supercell at one k-point, with the atoms held where r²SCAN+rVV10 left them after a search in PBEsol, and corrected for its size", "program": "VASP 6.6.1, with our DFT code for the band gap and the permittivities, our DFT code for the step to the valence-band top, and pydefect 0.10.1 for the correction", "known_error": "This sort of defect wasn't checked systematically, but donors' levels deeper than 0.1 eV were 0.4 eV from measured ones on average, and anion vacancies' 0.2 eV. Any check of this hybrid's levels against measurement, here or in the notes, used r²SCAN's step from the supercell's highest filled level to the valence-band top. None was repeated with the hybrid's own step, which is used here. That step is calculated in our DFT code, and is taken to be the same in VASP. At its one k-point the perfect supercell has relaxed to a structure that differs by 0.10 Å (root mean square) from the crystal's own cell. The band edges are that cell's, and the supercell's may differ, so the levels' places in the gap are less sure."}, "notes": ["Charges from +2 to −2 were calculated, in a supercell of 48 atoms whose images lie 9.7 Å apart. There, at one mean-value k-point, away from Γ, VASP relaxed 18 defect structures with PBEsol, and then, with r²SCAN+rVV10, the best at each charge that the defect held. A relaxation stops, often at its first step in the second functional, once it is predicted to gain under 4 meV more in the first or 8 meV in the second, and that gain is counted. One that runs out of steps may have up to 50 meV left. The size correction (after Kumagai and Oba) uses a static permittivity of 23 to 33 by axis."], "caution": "Some of these results are doubtful; see the notes after them.", "values": {"host_band_gap_eV": 1.08, "stable_charges": [2, 0, -2], "transition_levels": [{"charges": "+2/0", "above_valence_band_eV": 0.0, "below_conduction_band_eV": 1.08}, {"charges": "0/-2", "above_valence_band_eV": 0.54, "below_conduction_band_eV": 0.54}]}, "structure": {"cell": {"a": 11.176, "b": 3.956, "c": 4.444}, "sites": [["Sn", "4c", 0.1186, 0.25, 0.1289], ["S", "4c", 0.3501, 0.25, 0.0154]], "relaxed_in": "r²SCAN+rVV10", "starting_structure": "a measured one from the Crystallography Open Database"}, "ground_state": {"method": "r²SCAN+rVV10", "program": "our DFT code", "energy_above_hull_meV_per_atom": 0, "magnetic_order": "none"}, "notes_on_the_results": {"notes": ["VASP then ran DD-RSH-CAM on five of the defect's structures and on the perfect cell, with the atoms held. Those are the states that were stable in r²SCAN or might become so, and the hybrid hasn't tested any other charge. The valence-band top is the perfect cell's highest level, moved by DD-RSH-CAM's own step from its k-point to the true top, and the gap of 1.1 eV is DD-RSH-CAM's by our DFT code. These values leave out spin–orbit coupling, which narrows the ground state's gap by 0.02 eV. The step from the perfect cell's highest filled level to the valence-band top is 0.44 eV, by two DD-RSH-CAM runs in our DFT code on r²SCAN+rVV10's structures: the perfect supercell at its one k-point, and the crystal's own cell on a k-mesh. Having only one k-point shifts that level, usually downwards through the exact exchange, and counting the step from it cancels that error. DD-RSH-CAM's share of exact exchange falls from 100% at short range to 8% at long range, which is the inverse of the crystal's electronic permittivity, and is half way between at 0.4 Å.", "As the Fermi level rises through the gap, the defect's charge goes from +2 to 0, then −2. (+2/0) lies 0.00 eV above the valence-band top and 1.08 eV below the conduction-band bottom. It takes more than one electron at once (negative U), and there the charge +1 lies 0.14 eV higher. (0/−2) lies 0.54 eV above the valence-band top and 0.54 eV below the conduction-band bottom. It takes more than one electron at once (negative U), and there the charge −1 lies 0.12 eV higher.", "Counting from the valence-band top, the study from r²SCAN+rVV10's energies, in HSE06's gap of 1.2 eV, has (0/−2) at 0.51 eV. That puts (0/−2) 0.66 eV below HSE06's conduction-band bottom.", "At a charge of +2, it has 2 S at 2.10 Å, where Sn had 3 S at 2.64 Å, and lies 0.5 Å off the site, and one S atom has moved 0.9 Å away from the defect's site. At a charge of 0, it has 2 S at 2.06 to 2.09 Å, where Sn had 3 S at 2.64 Å, and lies 0.7 Å off the site. At a charge of −2, it has 1 S at 2.05 Å, where Sn had 3 S at 2.64 Å, and lies 1.5 Å off the site.", "That near the valence-band top, and at so high a charge, (+2/0) may not lie in the gap at all, given the error of the correction for the cell's size.", "Places off the site weren't searched at a charge of +2, and so small an ion may lie lower at one. Only the nearest neighbours are listed, so longer bonds may be left out.", "The remaining notes are on the crystal's structure and ground state.", "At its size, the gap in r²SCAN+rVV10 is typically 20 to 40% too narrow, by our tests, and can be under half the real one."]}, "run_times": {"this_property": ["Our DFT code, r²SCAN DFPT permittivity and Born charges with their ground state (8 atoms, 120 k-points, 360-point k-mesh for the density and further k-points of its own for the field's response): 61 s on 16 vCPUs (AMD EPYC).", "Our DFT code, RPA@r²SCAN dielectric matrix at one q-point with its ground state (8 atoms, 4 k-points, 820 empty bands, 150 eV screening cutoff): 17 s on 16 vCPUs (AMD EPYC).", "Our DFT code, DD-RSH-CAM single point (8 atoms, 72 k-points): 44 s on 16 vCPUs (AMD EPYC).", "Our DFT code, DD-RSH-CAM's screened stand-in single point with band energies (8 atoms, 72 k-points, bands at 8 k-points): 2.0 min on 16 vCPUs (AMD EPYC).", "Our DFT code, r²SCAN single point, 2 runs (8 atoms): 4 s (50 k-points) and 9 s (210 k-points) on 4 vCPUs (Intel Xeon 6975P-C).", "Our DFT code, r²SCAN single point with band energies, 5 runs (8 atoms): from 5 s (50 k-points, bands at 6 k-points) to 11 s (50 k-points, bands at 35 k-points) on 4 vCPUs, summing to 38 s.", "Our DFT code, HSE06 single point with band energies (8 atoms, 72 k-points, bands at 8 k-points): 2.0 min on 16 vCPUs (AMD EPYC).", "Our DFT code, r²SCAN DFPT Γ-point phonons, permittivity and Born charges with their ground state (8 atoms, 120 k-points, 360-point k-mesh for the density and further k-points of its own for the field's response): 6.5 min on 4 vCPUs (Intel Xeon Platinum 8488C).", "pydefect, finite-size charge corrections, 20 runs: 2 to 3 s each on 4 vCPUs (AMD EPYC), summing to 45 s.", "Our DFT code, DD-RSH-CAM single point of the perfect supercell for the step to the valence-band top (48 atoms, 1 k-point): 10 s on 16 vCPUs (Intel Xeon).", "Our DFT code, DD-RSH-CAM single point with band edges for the step to the valence-band top (8 atoms, 126 k-points): 14 s on 16 vCPUs (Intel Xeon).", "Its runs, timed or not, include those on the perfect crystal, and the semilocal search for the defect's structures."]}}